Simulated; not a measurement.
{"formula": "BaBiZnF7", "space_group": "P2_1/c", "property": "relaxed structure and formation energy", "method": {"name": "r²SCAN", "program": "dft", "known_error": "On oxides and halides in our tests, it missed measured formation enthalpies by 0.07 eV per atom and volumes by 1% on average. Its competing phases and elements may have used any of our builds. Put on one zero, their energies agreed within 0.13 meV per atom in nine of ten, but about one magnetic run in fifty ended in another state."}, "notes": ["A learned potential took the relaxation's first steps, and DFT finished it. No distortion of lower symmetry was looked for, except any that an order of spins or orbitals brings, so the crystal may be unstable against one.", "The values with spin–orbit coupling rest on a further run, with no atom moved. All the others leave it out. In our tests on four compounds of Pb, formation energies lay 0.12 eV per atom below measured enthalpies on average without the coupling, and 0.03 below with it.", "The hull is built from a list of measured and predicted phases of these elements, in the same method. Most of those were relaxed by a learned potential and then loosely by DFT, which in a few left the potential's cell as it was.", "Without spin–orbit coupling, which lowers free atoms of Tl, Pb, Bi and Po, the cohesive energy is too high.", "A label such as F1 counts that element's sites, in the structure's order.", "The formation energy is relative to bcc Ba, rhombohedral Bi, hcp Zn and F₂ molecules.", "Our list of phases has no other structure of this formula, so none was compared.", "The relaxed crystal is itself among the listed phases, one from the Materials Project.", "Without spin–orbit coupling, the gap in r²SCAN of a compound of Pb, Bi or Po can be far wider than the real one, as it is in PbTe and Bi₂Te₃.", "With spin–orbit coupling a gap in r²SCAN is usually too narrow, so it needn't be nearer the real one than the gap without."], "caution": "Some of these results are doubtful; see the notes after them.", "values": {"formation_energy_eV_per_atom": -3.076, "energy_above_hull_meV_per_atom": 31, "cohesive_energy_eV_per_atom": 4.27, "band_gap_eV": 5.73, "gap_is_direct": false, "least_direct_gap_eV": 5.79, "density_g_per_cm3": 6.12, "volume_Å3_per_atom": 14.79, "magnetic_order": "none", "formation_energy_with_spin_orbit_eV_per_atom": -3.016, "band_gap_with_spin_orbit_eV": 4.86, "least_direct_gap_with_spin_orbit_eV": 4.86, "dimensions_of_bonding": 3, "is_polar": false, "nearest_neighbours_Å": {"Zn–F": 1.92, "Bi–F": 2.21, "Ba–F": 2.66}, "neighbours": {"Ba": "10 F at 2.66 to 3.13 Å [1 more F at 3.43 Å]", "Bi": "8 F at 2.21 to 2.91 Å [1 more F at 3.42 Å]", "Zn": "6 F at 1.92 to 2.11 Å [ZnF₆ octahedron, angles 79 to 109°]", "F1 and F7": "1 Zn at 2.06 Å, 1 Bi at 2.29 to 2.31 Å (Zn–F–Bi 101 to 102°) and 2 Ba at 2.90 to 3.13 Å", "F2": "1 Bi at 2.21 Å and 2 Ba at 2.72 and 2.73 Å", "F3": "1 Zn at 2.06 Å and 2 Bi at 2.27 and 2.63 Å", "F4": "1 Zn at 2.02 Å, 1 Bi at 2.34 Å (Zn–F–Bi 104°) and 1 Ba at 2.73 Å", "F5": "1 Zn at 1.92 Å and 2 Ba at 2.66 Å", "F6": "1 Zn at 2.11 Å, 2 Bi at 2.37 and 2.91 Å and 1 Ba at 2.76 Å"}, "shortest_distances_of_other_pairs_Å": {"Bi–Zn": 3.38, "Ba–Zn": 3.87}, "lowest_mixture_of_other_formulas": [{"formula": "Ba4Bi3F17", "space_group": "P1", "share_of_atoms": 0.429, "formation_energy_eV_per_atom": -3.446, "structure_is_from": "the Materials Project"}, {"formula": "Ba2Zn7F18", "space_group": "P-1", "share_of_atoms": 0.386, "formation_energy_eV_per_atom": -2.968, "structure_is_from": "the Materials Project"}, {"formula": "BiF3", "space_group": "Pnma", "share_of_atoms": 0.186, "formation_energy_eV_per_atom": -2.612, "structure_is_from": "the Materials Project"}], "energy_above_that_mixture_meV_per_atom": 31}, "structure": {"cell": {"a": 5.613, "b": 10.948, "c": 9.645, "beta": 93.62}, "sites": [["Ba", "4e", 0.2501, 0.1564, 0.4725], ["Bi", "4e", 0.2265, 0.5766, 0.3635], ["Zn", "4e", 0.2892, 0.6485, 0.7107], ["F", "4e", 0.0158, 0.7436, 0.2755], ["F", "4e", 0.1064, 0.5172, 0.1516], ["F", "4e", 0.1481, 0.0048, 0.1135], ["F", "4e", 0.1812, 0.7289, 0.5294], ["F", "4e", 0.4057, 0.5513, 0.8664], ["F", "4e", 0.4169, 0.1142, 0.9089], ["F", "4e", 0.4997, 0.7059, 0.2761]], "relaxed_in": "r²SCAN", "before_relaxation": {"source": "a calculated one from the Alexandria database", "space_group": "P2_1/c", "cell": {"a": 5.775, "b": 11.04, "c": 9.829, "beta": 94.31}, "sites": [["Ba", "4e", 0.247, 0.1529, 0.4671], ["Bi", "4e", 0.2209, 0.575, 0.3655], ["Zn", "4e", 0.291, 0.6509, 0.7107], ["F", "4e", 0.0167, 0.7396, 0.2726], ["F", "4e", 0.1095, 0.5127, 0.1534], ["F", "4e", 0.1474, 0.0046, 0.1141], ["F", "4e", 0.1726, 0.7261, 0.528], ["F", "4e", 0.4004, 0.5586, 0.8722], ["F", "4e", 0.4193, 0.1138, 0.9068], ["F", "4e", 0.4919, 0.698, 0.2739]]}}, "notes_on_the_results": {"notes": ["Through its 10 F, Ba shares edges with 4 Ba, 3 Bi and 3 Zn, and corners with 3 Bi and 2 Zn. Through its 8 F, Bi shares a face with 1 Zn, edges with 3 Ba, 2 Bi and 1 Zn, and corners with 3 Ba and 2 Zn. Through its 6 F, Zn shares a face with 1 Bi, edges with 3 Ba and 1 Bi, and corners with 2 Ba and 2 Bi.", "No moments survive from a start with parallel spins.", "The band gap is indirect, from the zone-boundary point k = (0.5, 0, 0) to the zone-boundary point k = (0.5, 0.5, 0). At their nearest, the two edges' k-points lie 0.29 Å⁻¹ apart. The least direct gap lies at a point near k = (0.5, 0.22, 0). Here k is in the reciprocal axes of the conventional cell.", "Its band edges weren't searched for again with spin–orbit coupling, so its gap with that may be too wide."]}, "run_times": {"relaxation_and_ground_state": ["The learned potential PET-MAD, first guess at the structure, which DFT may not use (40 atoms): 15 s on 4 vCPUs (AMD EPYC).", "r²SCAN single point, 2 runs (40 atoms): 17 s (20 k-points, spin-polarised) and 25 s (64 k-points) on 16 vCPUs (AMD EPYC).", "r²SCAN single point (40 atoms, 12 k-points): 22 s on 4 vCPUs (AMD EPYC).", "r²SCAN relaxation (40 atoms, 20 k-points, 6 steps): 22 s on 16 vCPUs (AMD EPYC).", "r²SCAN single point with band energies, 2 runs (40 atoms, 20 k-points): 20 s (bands at 21 k-points) and 36 s (bands at 58 k-points) on 16 vCPUs (AMD EPYC).", "r²SCAN+SOC single point with band energies (40 atoms, 12 k-points, bands at 16 k-points): 43 s on 16 vCPUs (AMD EPYC).", "Together these used 46 vCPU-minutes."]}}